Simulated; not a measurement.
{"formula": "TaNi6Sn", "space_group": "P4/mmm", "property": "relaxed structure and formation energy", "method": {"name": "r²SCAN", "program": "dft", "known_error": "On alloys and other crystals with few anions or none in our tests, it missed measured formation enthalpies by 0.05 eV per atom and volumes by 1.5% on average. Its competing phases and elements may have used any of our builds. Put on one zero, their energies agreed within 0.13 meV per atom in nine of ten, but about one magnetic run in fifty ended in another state."}, "notes": ["A learned potential took the relaxation's first steps, and DFT finished it. No distortion of lower symmetry was looked for, except any that an order of spins or orbitals brings, so the crystal may be unstable against one.", "The values with spin–orbit coupling rest on a further run, with no atom moved. All the others leave it out.", "The hull is built from a list of measured and predicted phases of these elements, in the same method. Most of those were relaxed by a learned potential and then loosely by DFT, which in a few left the potential's cell as it was.", "In our tests the cohesive energies of 22 transition metals missed by 0.4 eV per atom on average, and a compound carries its elements' errors in proportion.", "The states at the Fermi level are averaged over about 0.1 eV.", "A label such as Ni1 counts that element's sites, in the structure's order.", "The formation energy is relative to bcc Ta, ferromagnetic fcc Ni and grey Sn.", "Our list of phases has no other structure of this formula, so none was compared.", "r²SCAN puts grey tin, the reference for Sn, about 0.1 eV per atom too far below white tin, the metal (against the real difference in Mehl et al., arXiv:2010.07168). So a metal's formation energy can be about 0.1 eV too high for each Sn atom, as our fit to measured intermetallics also finds, with a wide scatter. That changes its energy above the hull only where elemental Sn is a competing phase."], "structure": {"cell": {"a": 3.665, "c": 7.315}, "sites": [["Ta", "1a", 0, 0, 0], ["Ni", "1c", 0.5, 0.5, 0], ["Ni", "1d", 0.5, 0.5, 0.5], ["Ni", "4i", 0, 0.5, 0.2411], ["Sn", "1b", 0, 0, 0.5]], "relaxed_in": "r²SCAN", "before_relaxation": {"source": "a guess, made by putting other elements into another crystal's structure, and relaxing or resizing it with learned potentials", "space_group": "P4/mmm", "cell": {"a": 3.666, "c": 7.327}, "sites": [["Ta", "1a", 0, 0, 0], ["Ni", "1c", 0.5, 0.5, 0], ["Ni", "1d", 0.5, 0.5, 0.5], ["Ni", "4i", 0, 0.5, 0.241], ["Sn", "1b", 0, 0, 0.5]]}}, "values": {"formation_energy_eV_per_atom": -0.238, "energy_above_hull_meV_per_atom": 6, "cohesive_energy_eV_per_atom": 5.13, "band_gap_eV": 0.0, "states_at_fermi_level_per_eV_per_atom": 0.51, "unenhanced_sommerfeld_coefficient_mJ_per_K2_per_mol_of_atoms": 1.2, "density_g_per_cm3": 11.02, "volume_Å3_per_atom": 12.28, "magnetic_order": "none", "formation_energy_with_spin_orbit_eV_per_atom": -0.24, "band_gap_with_spin_orbit_eV": 0.0, "states_at_fermi_level_with_spin_orbit_per_eV_per_atom": 0.51, "dimensions_of_bonding": 3, "is_polar": false, "nearest_neighbours_Å": {"Ni–Ni": 2.54, "Ta–Ni": 2.54, "Ni–Sn": 2.59}, "neighbours": {"Ta": "12 Ni (8 at 2.54 and 4 at 2.59 Å) [cuboctahedron]", "Ni1": "8 Ni at 2.54 Å and 4 Ta at 2.59 Å [cuboctahedron]", "Ni2": "4 Sn at 2.59 Å and 8 Ni at 2.64 Å [cuboctahedron]", "Ni3": "2 Ta at 2.54 Å, 8 Ni (2 at 2.54, 4 at 2.59 and 2 at 2.64 Å) and 2 Sn at 2.64 Å [cuboctahedron]", "Sn": "12 Ni (4 at 2.59 and 8 at 2.64 Å) [cuboctahedron]"}, "shortest_distances_of_other_pairs_Å": {"Ta–Sn": 3.66, "Ta–Ta": 3.66, "Sn–Sn": 3.66}, "lowest_mixture_of_other_formulas": [{"formula": "TaNi9Sn2", "space_group": "P4/mmm", "share_of_atoms": 0.75, "formation_energy_eV_per_atom": -0.211, "structure_is_from": "Alexandria"}, {"formula": "TaNi3", "space_group": "I4/mmm", "share_of_atoms": 0.25, "formation_energy_eV_per_atom": -0.341, "structure_is_from": "the Materials Project"}], "energy_above_that_mixture_meV_per_atom": 6}, "notes_on_the_results": {"notes": ["The relaxed crystal is itself among the listed phases, one built by analogy with a form of TaNi₆Ga.", "No lower state came from starting with parallel or opposed spins."]}, "run_times": {"relaxation_and_ground_state": ["The learned potential PET-OMat, first guess at the structure, which DFT may not use (8 atoms): 8 s on 4 vCPUs (AMD EPYC).", "r²SCAN single point, 12 runs: from 8 s (8 atoms, 384 k-points, light settings) to 30 s (16 atoms, 200 k-points, spin-polarised, light settings) on 4 vCPUs (AMD EPYC), summing to 3.2 min.", "r²SCAN single point (16 atoms, 250 k-points, spin-polarised, light settings): 18 s on 16 vCPUs (AMD EPYC).", "r²SCAN relaxation (8 atoms, 384 k-points, 5 steps): 15 s on 4 vCPUs (AMD EPYC).", "r²SCAN single point with band energies (8 atoms, 432 k-points, bands at 205 k-points): 22 s on 4 vCPUs (AMD EPYC).", "r²SCAN single point with density of states (8 atoms, 216 k-points, 1,728-point k-mesh for the density of states): 18 s on 4 vCPUs (AMD EPYC).", "r²SCAN+SOC single point with density of states (8 atoms, 216 k-points, 1,728-point k-mesh for the density of states): 20 s on 16 vCPUs (AMD EPYC).", "Together these used 27 vCPU-minutes."]}}